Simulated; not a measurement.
{"formula": "LiSrYS3", "space_group": "C2/m", "property": "effective masses", "method": {"name": "r²SCAN without spin–orbit coupling or phonons, as the bare bands' conductivity masses, averaged over each edge's carriers at 300 K", "program": "The DFT code and BoltzTraP2 26.3.1", "known_error": "In our tests against HSE06 with spin–orbit coupling, r²SCAN's mean masses were 8% off for the electrons of 12 semiconductors and 13% off for the holes of nine, which were mostly too light."}, "notes": ["A carrier's mass is the harmonic mean over directions.", "The distance to the next band is the least at one k-point, among the states within 0.1 eV of the edge.", "Coordinates of k are in the reciprocal axes of the conventional cell.", "The remaining notes are on the crystal's structure and ground state.", "The gap in r²SCAN is typically 20 to 30% too narrow, by our tests."], "caution": "Some of these results are doubtful; see the notes after them.", "structure": {"cell": {"a": 16.955, "b": 3.966, "c": 8.319, "beta": 104.23}, "sites": [["Li", "4i", 0.0014, 0, 0.7009], ["Sr", "4i", 0.3661, 0, 0.9349], ["Y", "4i", 0.3346, 0, 0.4122], ["S", "2a", 0, 0, 0], ["S", "2d", 0, 0.5, 0.5], ["S", "4i", 0.1676, 0, 0.3593], ["S", "4i", 0.1747, 0, 0.8141]], "relaxed_in": "r²SCAN", "starting_structure": "a calculated one, made by putting other elements into a structure from the Materials Project or the Crystallography Open Database and relaxing it with the learned potential PET-OMat"}, "values": {"electron_mass_mₑ": 0.45, "electron_masses_by_direction_mₑ": {"along b": 0.31, "along c": 0.4, "normal to the bc plane": 0.99}, "electron_density_of_states_mass_mₑ": 0.49, "effective_density_of_conduction_states_at_300_K_per_cm3": 8.5e+18, "conduction_bottom_at": "zone-boundary point k = (1, 0, 0)", "distance_to_the_next_conduction_band_eV": 0.82, "hole_mass_mₑ": 1.4, "hole_masses_by_direction_mₑ": {"at 17° from [101]": 0.68, "at 21° from [10−1]": 2.4, "along b": 4.7}, "hole_density_of_states_mass_mₑ": 3.1, "effective_density_of_valence_states_at_300_K_per_cm3": 1.3e+20, "valence_top_at": "zone-boundary point k = (1, 0, −0.5)", "distance_to_the_next_valence_band_eV": 0.05}, "ground_state": {"method": "r²SCAN", "program": "dft", "energy_above_hull_meV_per_atom": 1, "magnetic_order": "none"}, "notes_on_the_results": {"notes": ["HSE06 puts the valence top at Γ, so the holes' masses may differ from these."]}, "run_times": {"this_property": ["r²SCAN single point with band energies, 6 runs (12 atoms, 36 k-points): from 9 s (bands at 320 k-points) to 16 s (bands at 295 k-points) on 16 vCPUs, summing to 80 s.", "BoltzTraP2, band interpolation and Boltzmann transport (12 atoms, 5 bands, 696 irreducible k-points): 24 s on 4 vCPUs (AMD EPYC).", "Together these used 23 vCPU-minutes."]}}